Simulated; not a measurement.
{"formula": "Mg5InGa6", "space_group": "Immm", "property": "plasma frequency and Fermi velocity", "method": {"name": "r²SCAN", "program": "The DFT code and BoltzTraP2 26.3.1", "known_error": "In our tests on 28 metals, its plasma frequencies missed the measured ones by 13% in the median and were mostly too high, most of all in the magnets Fe and FeSn, at 1.7 and 2.6 times the measured."}, "notes": ["BoltzTraP2 interpolated the bands from 2985 irreducible k-points. The sums over the Fermi surface are at 300 K, without spin–orbit coupling. The plasma frequency is Drude's, unscreened. All electrons are taken to have one mean free path λ, which isn't calculated. Correlations that make electrons heavier are left out."], "values": {"plasma_frequency_eV": 8.38, "rms_fermi_velocity_1e5_m_per_s": 12.2, "resistivity_times_mean_free_path_1e-16_ohm_m2": 8.95, "lowest_plasma_frequency_eV": 7.6, "highest_plasma_frequency_eV": 8.77, "resistivity_times_mean_free_path_along_best_axis_1e-16_ohm_m2": 8.19, "resistivity_times_mean_free_path_along_worst_axis_1e-16_ohm_m2": 10.6}, "structure": {"cell": {"a": 4.257, "b": 8.266, "c": 12.946}, "sites": [["Mg", "2a", 0, 0, 0], ["Mg", "4i", 0, 0, 0.3379], ["Mg", "4j", 0.5, 0, 0.1686], ["In", "2d", 0.5, 0, 0.5], ["Ga", "4h", 0, 0.2598, 0.5], ["Ga", "8l", 0, 0.2445, 0.1718]], "relaxed_in": "r²SCAN", "starting_structure": "a calculated one from the Alexandria database"}, "ground_state": {"method": "r²SCAN", "program": "dft", "energy_above_hull_meV_per_atom": 76, "magnetic_order": "none"}, "notes_on_the_results": {"notes": ["The plasma frequency is 8.77 eV along c, 8.73 along a and 7.60 along b, with a root mean square of 8.38. On their own k-mesh, these sums have 0.34 states per eV and atom at the Fermi level.", "The resistivity times λ is 8.19 × 10⁻¹⁶ Ω m² along c, 8.44 along a and 10.6 along b, with a harmonic mean of 8.95."]}, "run_times": {"this_property": ["r²SCAN single point with band energies, 10 runs (12 atoms, 189 k-points): from 9 s (bands at 64 k-points) to 50 s (bands at 1,493 k-points) on 16 vCPUs, summing to 4.1 min.", "BoltzTraP2, band interpolation and Boltzmann transport, 5 runs (12 atoms): from 14 s (7 bands, 64 irreducible k-points) to 86 s (8 bands, 2,985 irreducible k-points) on 4 vCPUs (AMD EPYC), summing to 2.7 min.", "Together these used 77 vCPU-minutes."]}}